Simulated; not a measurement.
{"formula": "Na3BiCd2O6", "space_group": "C2/m", "property": "electric field gradients and quadrupole couplings", "method": {"name": "r²SCAN", "program": "dft", "known_error": "In our tests on 74 crystals, 83 quadrupole couplings of various elements lay typically 10% from the measured ones, and within 25% four times in five, though small ones can be far off."}, "notes": ["The gradients are for atoms at rest. Vzz is the tensor's principal value of largest size. A coupling is the size of eQVzz/h, for the isotope's tabulated quadrupole moment Q (Stone, IAEA, INDC(NDS)-0833, 2021, and for Bi arXiv:2503.19488). A site's number counts its element's sites in the structure's order. The gradients are calculated with harder PAW data than usual, which can change the gradients at elements other than Bi by about a tenth.", "Spin–orbit coupling is left out, which can move the gradients at and beside Bi. In our tests it moved some heavy elements' by next to nothing, and Bi's in Bi₂Se₃ by over half.", "The remaining notes are on the crystal's structure and ground state.", "The gap of an oxide of Zn, Cd, In or tetravalent Sn in r²SCAN is often half the real one."], "caution": "Some of these results are doubtful; see the notes after them.", "structure": {"cell": {"a": 5.765, "b": 9.954, "c": 5.785, "beta": 109.75}, "sites": [["Na", "2a", 0, 0, 0], ["Na", "4g", 0, 0.3294, 0], ["Bi", "2d", 0, 0.5, 0.5], ["Cd", "4h", 0, 0.1666, 0.5], ["O", "4i", 0.268, 0, 0.718], ["O", "8j", 0.2274, 0.3465, 0.7234]], "relaxed_in": "r²SCAN", "starting_structure": "a calculated one from the Alexandria database"}, "values": {"sites": {"Na1": {"Vzz_1e21_V_per_m2": 1.39, "asymmetry": 0.71, "isotope": "23Na", "quadrupole_coupling_size_MHz": 3.49, "highest_NQR_line_MHz": 1.88}, "Na2": {"Vzz_1e21_V_per_m2": -0.74, "asymmetry": 0.19, "isotope": "23Na", "quadrupole_coupling_size_MHz": 1.86, "highest_NQR_line_MHz": 0.936}, "Bi": {"Vzz_1e21_V_per_m2": -4.38, "asymmetry": 0.86, "Vzz_axis": "at 18° to its shortest bond (to O)", "isotope": "209Bi", "quadrupole_coupling_size_MHz": 44.7, "highest_NQR_line_MHz": 6.98}, "Cd": {"Vzz_1e21_V_per_m2": 5.29, "asymmetry": 0.19}, "O1": {"Vzz_1e21_V_per_m2": 8.1, "asymmetry": 0.19, "isotope": "17O", "quadrupole_coupling_size_MHz": 5.02, "highest_NQR_line_MHz": 1.49}, "O2": {"Vzz_1e21_V_per_m2": 7.65, "asymmetry": 0.14, "isotope": "17O", "quadrupole_coupling_size_MHz": 4.73, "highest_NQR_line_MHz": 1.41}}}, "ground_state": {"method": "r²SCAN", "program": "dft", "energy_above_hull_meV_per_atom": 0, "magnetic_order": "none"}, "notes_on_the_results": {"notes": ["By Löwdin's projections, Bi's p orbital along the axis of Vzz holds 0.61 electrons, and the two across it 0.61 each on average. These counts move charge from anions to cations, so they compare only between sites with like neighbours, and to about 0.03 electron. In our tests an imbalance of under 0.2 electron followed the gradient poorly.", "Where the asymmetry is near 1, Vzz's sign and axis say little."]}, "run_times": {"this_property": ["r²SCAN single point with electric field gradients (12 atoms, 256 k-points, 800 eV cutoff): 61 s on 4 vCPUs (Intel Xeon).", "r²SCAN single point (12 atoms, 256 k-points): 33 s on 4 vCPUs (Intel Xeon).", "Together these used 6.3 vCPU-minutes."]}}